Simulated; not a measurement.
{"formula": "Zr6In5Al", "space_group": "Immm", "property": "Bader charges", "method": {"name": "r²SCAN, with Bader's analysis of the density", "program": "our DFT code", "known_error": "In our tests on over 100 crystals, our DFT code's and VASP's mean charges of an element differed by 0.01 e in the median, and by about 0.3 e at most, in perchlorates, where our DFT code's match a calculation with all the electrons."}, "notes": ["Sites are numbered by element in the order of the structure's list, and are given only where an element's atoms differ by 0.05 e or more.", "A Bader charge is not an oxidation state: in a salt it's usually smaller, and in an alloy it also counts how the atoms share the space.", "Our own script averages the atoms' charges, and gives any maximum of the density on a bond between two like atoms of a non-metal or metalloid to those atoms.", "Electrons between the atoms, as in an electride, count as an atom's unless the density has a maximum there."], "values": {"mean_charges_e": {"Zr": 0.86, "In": -0.91, "Al": -0.64}, "charges_of_unlike_sites_e": {"In1": -0.84, "In2": -0.85, "In3": -1.0}, "mean_basin_volumes_Å3": {"Zr": 18.2, "In": 25.5, "Al": 21.2}}, "structure": {"cell": {"a": 4.422, "b": 8.807, "c": 13.247}, "sites": [["Zr", "4g", 0, 0.2635, 0], ["Zr", "8l", 0, 0.2438, 0.3347], ["In", "2b", 0, 0.5, 0.5], ["In", "4i", 0, 0, 0.1627], ["In", "4j", 0.5, 0, 0.3322], ["Al", "2c", 0.5, 0.5, 0]], "relaxed_in": "r²SCAN", "starting_structure": "a calculated one from the Alexandria database"}, "ground_state": {"method": "r²SCAN", "program": "our DFT code", "energy_above_hull_meV_per_atom": 16, "magnetic_order": "none"}, "run_times": {"this_property": ["Our DFT code, r²SCAN single point with Bader charges (12 atoms, 400 k-points): 8 s on 16 vCPUs (AMD EPYC)."]}}